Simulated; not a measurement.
{"formula": "KY(NH2)4", "space_group": "C2/c", "property": "spin–orbit splittings at the band edges", "method": {"name": "r²SCAN with spin–orbit coupling", "program": "dft", "known_error": "In our tests on 11 semiconductors with no atom heavier than tellurium, r²SCAN's split-off energies were typically 5% under the measured ones (in Carrier and Wei, arXiv:cond-mat/0403409), while its gaps are usually too narrow, and its spin splittings have had only one test against measurement (Sakano et al., arXiv:1205.3005)."}, "notes": ["The bands, and so the gap, were made self-consistent with spin–orbit coupling, with no atom moved.", "The crystal has an inversion, which with time reversal keeps every level twofold, so no band's spins are split.", "Coordinates of k are in the reciprocal axes of the conventional cell.", "The remaining notes are on the crystal's structure and ground state.", "The gap in r²SCAN is typically 20 to 30% too narrow, by our tests."], "structure": {"cell": {"a": 7.233, "b": 16.556, "c": 5.931, "beta": 120.32}, "sites": [["K", "4e", 0, 0.1945, 0.25], ["Y", "4e", 0, 0.434, 0.25], ["N", "8f", 0.2137, 0.4544, 0.7115], ["N", "8f", 0.2115, 0.3349, 0.2036], ["H", "8f", 0.1355, 0.0224, 0.2051], ["H", "8f", 0.1406, 0.1483, 0.7607], ["H", "8f", 0.1488, 0.3059, 0.0282], ["H", "8f", 0.216, 0.416, 0.8477]], "relaxed_in": "r²SCAN", "starting_structure": "a calculated one from the Materials Project"}, "values": {"r²SCAN_gap_without_the_coupling_eV": 3.32, "r²SCAN_gap_with_the_coupling_eV": 3.32, "valence_top_at": "near k = (0.53, 1, −0.22)", "conduction_bottom_at": "Γ", "valence_spin_splitting_meV": 0, "valence_spin_splitting_coefficient_α_eV_Å": 0, "conduction_spin_splitting_meV": 0, "conduction_spin_splitting_coefficient_α_eV_Å": 0}, "ground_state": {"method": "r²SCAN", "program": "dft", "energy_above_hull_meV_per_atom": 0, "magnetic_order": "none"}, "notes_on_the_results": {"notes": ["Without the coupling, neither edge is a threefold level that lies clear of the other bands, so no split-off energy is given."]}, "run_times": {"this_property": ["r²SCAN+SOC single point with band energies (28 atoms, 40 k-points, with a search for the band edges over many further k-points): 20 s on 16 vCPUs (AMD EPYC)."]}}